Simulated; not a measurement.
{"formula": "MgRhAsO6", "space_group": "P-31c", "property": "dielectric response", "method": {"name": "PBEsol+U (U = 3.5 eV on Rh) perturbation theory, at 0 K, in its magnetic order", "program": "dft", "known_error": "In our tests of PBEsol on magnetic insulators, nearly all with a U, the electronic permittivity was typically 17% above the measured one (17 crystals, whose mean errors ran from 5 to 40%), and the static one typically 15% off, mostly too high, and at worst by about 43% (19, many measured at room temperature), but no tested crystal had a moment on a 4d or 5d metal."}, "notes": ["The indices and the reflectance, at normal incidence, hold well below the gap and above the vibrations, and the polarisability is by Clausius and Mossotti's relation. A single permittivity is a mean over directions, and the single index and the reflectance follow from the mean electronic permittivity. The principal indices are listed lowest first, and the birefringence is their spread.", "Tensors have x along a and y in the plane of a and b, and a Born tensor is that of the atom at its site's listed position, with a row for each direction of the field.", "The listed frequencies are harmonic, at Γ and transverse, with each degenerate set given once. Stability away from Γ wasn't calculated.", "The remaining notes are on the crystal's structure and ground state.", "r²SCAN can choose the wrong magnetic order, or give one to a crystal that really has none."], "caution": "Some of these results are doubtful; see the notes after them.", "structure": {"cell": {"a": 4.935, "c": 8.867}, "sites": [["Mg", "2b", 0, 0, 0], ["Rh", "2c", "1/3", "2/3", 0.25], ["As", "2d", "2/3", "1/3", 0.25], ["O", "12i", 0.0179, 0.3622, 0.6362]], "relaxed_in": "r²SCAN", "starting_structure": "a calculated one from the Alexandria database"}, "values": {"static_permittivity": 50.1, "electronic_permittivity": 38.5, "ionic_permittivity": 11.6, "refractive_index": 6.21, "principal_refractive_indices": [3.994, 7.056, 7.056], "birefringence": 3.062, "reflectance_below_the_gap": 0.522, "electronic_polarisability_Å3_per_formula_unit": 20.7, "static_permittivity_tensor": [[64.8, 0, 0], [0, 64.8, 0], [0, 0, 20.9]], "electronic_permittivity_tensor": [[49.8, 0, 0], [0, 49.8, 0], [0, 0, 16.0]], "born_charges_e": [{"site": "Mg", "mean": 1.9, "tensor": [[1.08, -0.31, 0], [0.31, 1.08, 0], [0, 0, 3.53]]}, {"site": "Rh", "mean": -4.35, "tensor": [[-7.7, 0, 0], [0, -7.7, 0], [0, 0, 2.35]]}, {"site": "As", "mean": 4.12, "tensor": [[6.12, 0, 0], [0, 6.12, 0], [0, 0, 0.11]]}, {"site": "O", "mean": -0.28, "tensor": [[1.64, -0.42, 0.13], [-3.75, -1.47, 0.26], [0.56, -0.06, -1.0]]}], "infrared_active_frequencies_cm-1": [201, 218, 242, 260, 273, 286, 311, 365, 452, 544, 547, 582, 625, 666], "permittivity_that_each_adds": [0.02, 0.38, 1.06, 1.13, 2.49, 0.05, 0.32, 1.87, 1.58, 1.47, 0.02, 0.8, 0.22, 0.21], "other_optical_frequencies_cm-1": [90, 132, 197, 285, 292, 295, 300, 362, 364, 389, 465, 534, 543, 563, 612, 614, 650, 656, 672, 673], "highest_polar_longitudinal_frequency_cm-1": 669}, "ground_state": {"method": "r²SCAN", "program": "dft", "energy_above_hull_meV_per_atom": 101, "magnetic_order": "antiferromagnetic"}, "notes_on_the_results": {"notes": ["In r²SCAN the gap is under 0.3 eV, so the crystal was relaxed again in PBEsol+U, with a U of 3.5 eV on Rh. These results are for that crystal, and the structure that is given is the one from which it began. The new cell is the same size, and its gap on the k-mesh is 0.26 eV.", "The k-mesh may be coarse for the vibrations. It wasn't refined further, since a small error in their forces would change the static permittivity by under 4%.", "The least direct gap is only 0.34 eV in PBEsol+U, whose gaps are usually too narrow, so the electronic permittivity and the figures that grow with it may be too large. In our tests r²SCAN's ε∞ was 7% above measurement in GaAs, but 29% in Cu₂O, whose band edge has d states.", "Of the 11.6 that the ions add to the mean permittivity, 2.49 comes from the vibration at 273 cm⁻¹ (kinetic energy 56% O, 32% Mg and 11% Rh), 1.87 from that at 365 cm⁻¹ (40% Rh, 31% As, 18% O and 11% Mg) and 1.58 from that at 452 cm⁻¹ (95% O). The lowest vibration that adds 0.1 or more is at 218 cm⁻¹ (49% Mg and 42% O), and adds 0.38. The polar vibrations' mean frequency, weighted by what each adds and taken over inverse squares, is 324 cm⁻¹.", "The lowest optical vibration's kinetic energy is 40% Rh, 31% As and 29% O, and the highest one's 100% O.", "With so narrow a gap the electronic permittivity can be far off.", "The structure's symmetry forbids piezoelectricity.", "The remaining notes are on the crystal's structure and ground state.", "Without a U, the gap in r²SCAN of a compound with moments on an open d shell can be several times too narrow.", "The ground state leaves out spin–orbit coupling, which is strong on Rh, and can change or remove the moments, and with them the order and any gap."]}, "run_times": {"this_property": ["PBEsol+U single point, 9 runs (18 atoms, spin-polarised): from 12 s (75 k-points) to 69 s (320 k-points) on 4 vCPUs (Intel Xeon), summing to 4.7 min.", "PBEsol+U single point (18 atoms, 384 k-points, spin-polarised): 13 s on 16 vCPUs (Intel Xeon).", "PBEsol+U search for the lowest filling of the orbitals, 2 runs (18 atoms, 18 k-points, spin-polarised, light settings): 16 to 17 s each on 4 vCPUs (Intel Xeon).", "PBEsol+U relaxation (18 atoms, 144 k-points, spin-polarised, 6 steps): 23 s on 16 vCPUs (Intel Xeon).", "PBEsol+U single point with band energies, 3 runs (18 atoms, 320 k-points, spin-polarised): from 17 s (bands at 22 k-points) to 18 s (bands at 12 k-points) on 16 vCPUs (Intel Xeon), summing to 53 s.", "PBEsol+U DFPT Γ-point phonons, permittivity and Born charges with their ground state (18 atoms, 320 k-points, further k-points of its own for the field's response, spin-polarised): 7.8 min on 16 vCPUs (Intel Xeon).", "Together these used 2.8 vCPU-hours."]}}